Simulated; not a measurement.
{"formula": "Ni2CoTeO6", "space_group": "R3", "property": "refractive index and optical absorption", "method": {"name": "r²SCAN+U by independent particles, moved to HSE06's gap, without excitons, local fields, phonons or spin–orbit coupling", "program": "dft", "known_error": "We have no test on magnets, and in our tests on 54 other crystals with direct gaps over 1.2 eV, it missed the refractive index measured below the gap by 3% on average."}, "notes": ["In a magnet one shift for all transitions is crude, and those within an ion's own shell, which colour many such crystals, are missing. If p, d or f levels of Te form a band edge, spin–orbit coupling mixes them, which can brighten a weak or forbidden transition, though not one that parity forbids.", "The onsets share the error of HSE06's gap. In our tests on 44 magnetic insulators of 3d metals, HSE06 missed the measured gap, mostly an edge of absorption, by 0.7 eV on average, and was usually too wide.", "The remaining notes are on the crystal's structure and ground state.", "In our tests on oxides, the gap in r²SCAN with a U missed measured ones by 0.5 eV on average, and was about as often too wide as too narrow.", "r²SCAN+U can choose the wrong magnetic order, or give one to a crystal that really has none."], "values": {"refractive_index_at_long_wavelengths": 2.06, "electronic_permittivity": 4.25, "refractive_index_at_589_nm": 2.12, "refractive_index_at_589_nm_by_polarisation": {"across c": 2.12, "along c": 2.11}, "birefringence_at_long_wavelengths": 0.01, "birefringence_at_589_nm": 0.008, "abbe_number": 25, "onset_of_direct_absorption_at_1_per_μm_eV": 3.69, "onset_above_band_gap_eV": 0.61, "onset_of_direct_absorption_at_10_per_μm_eV": 4.4, "direct_absorption_at_589_nm_per_μm": 0, "efficiency_of_an_ideal_solar_cell_0.5_μm_thick_by_direct_absorption_percent": 1.0}, "structure": {"cell": {"a": 5.141, "c": 13.855}, "sites": [["Ni", "3a", 0, 0, 0], ["Ni", "3a", 0, 0, 0.4914], ["Co", "3a", 0, 0, 0.2054], ["Te", "3a", 0, 0, 0.6925], ["O", "9b", 0.0029, 0.7087, 0.6014], ["O", "9b", 0.028, 0.3372, 0.7619]], "relaxed_in": "r²SCAN+U (U = 2.4 eV on Ni and 2.3 eV on Co)", "starting_structure": "a calculated one from the Alexandria database"}, "ground_state": {"method": "r²SCAN+U", "program": "dft", "energy_above_hull_meV_per_atom": 0, "magnetic_order": "antiferromagnetic"}, "notes_on_the_results": {"notes": ["Every transition is moved up by 0.84 eV, which makes the least direct gap 3.15 eV, as in HSE06. The band gap in HSE06 is 3.08 eV, and without phonons nothing is absorbed between the two.", "The transition across r²SCAN+U's least direct gap is weak: its Kane energy 2|p|²/m is 0.10 eV, as a mean over polarisations (0.15 across c and 0.00 along c). That is summed over the 2 transitions within about 0.03 eV of the lowest. The first transition at that point whose mean Kane energy is 1 eV or more lies 0.97 eV higher.", "Direct absorption that is under 1 per μm, but can still matter in a thick piece, begins at the least direct gap of 3.15 eV.", "The polarisations' onsets lie close together: their spread, from where one reaches 1 per μm to where all do, is 0.06 eV.", "Up to 10 eV, the mean ε₂, smoothed, has a peak of 3.4 at 6.3 eV.", "Sunlight (AM1.5G) offers 1.5 mA/cm² above the band gap of 3.08 eV, of which a film 500 nm thick on a mirror, with no reflection at its front, absorbs 0.4 by direct transitions. With only the radiative loss of a perfect absorber with that gap, a film's efficiency would be 1.0%."]}, "run_times": {"this_property": ["HSE06 single point (20 atoms, 32 k-points, spin-polarised): 36 s on 16 vCPUs (AMD EPYC).", "r²SCAN+U single point with independent-particle optics, 2 runs (20 atoms, 196 k-points, spin-polarised): 43 s (1 k-point for the optics, 57 empty bands) and 23 min (81 empty bands) on 16 vCPUs (AMD EPYC).", "Together these used 6.4 vCPU-hours."]}}